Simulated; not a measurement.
{"formula": "Sr2NI", "space_group": "R-3m", "property": "dielectric response", "method": {"name": "r²SCAN perturbation theory for the field, and r²SCAN+rVV10 finite displacements for the vibrations, at 0 K", "program": "dft", "known_error": "In our tests against measurements, in r²SCAN, electronic permittivities of main-group and closed-shell compounds were typically 4% too high (65 crystals), and static ones under 20 were 4% off (85, mostly measured at room temperature)."}, "notes": ["The indices and the reflectance, at normal incidence, hold well below the gap and above the vibrations, and the polarisability is by Clausius and Mossotti's relation. A single permittivity is a mean over directions, and the single index and the reflectance follow from the mean electronic permittivity. The principal indices are listed lowest first, and the birefringence is their spread.", "Tensors have x along a and y in the plane of a and b, and a Born tensor is that of the atom at its site's listed position, with a row for each direction of the field.", "The listed frequencies are harmonic, at Γ and transverse, with each degenerate set given once. Stability away from Γ wasn't calculated.", "The values leave out spin–orbit coupling.", "The remaining notes are on the crystal's structure and ground state.", "The gap in r²SCAN+rVV10 is typically 20 to 30% too narrow, by our tests."], "values": {"static_permittivity": 13.6, "electronic_permittivity": 5.04, "ionic_permittivity": 8.58, "refractive_index": 2.24, "principal_refractive_indices": [2.243, 2.245, 2.245], "birefringence": 0.002, "reflectance_below_the_gap": 0.147, "electronic_polarisability_Å3_per_formula_unit": 14.6, "static_permittivity_tensor": [[15.7, 0, 0], [0, 15.7, 0], [0, 0, 9.4]], "electronic_permittivity_tensor": [[5.04, 0, 0], [0, 5.04, 0], [0, 0, 5.03]], "born_charges_e": [{"site": "Sr", "mean": 2.25, "tensor": [[2.3, 0, 0], [0, 2.3, 0], [0, 0, 2.14]]}, {"site": "N", "mean": -3.15, "tensor": [[-3.46, 0, 0], [0, -3.46, 0], [0, 0, -2.52]]}, {"site": "I", "mean": -1.35, "tensor": [[-1.13, 0, 0], [0, -1.13, 0], [0, 0, -1.77]]}], "infrared_active_frequencies_cm-1": [70, 112, 235, 359], "permittivity_that_each_adds": [1.77, 0.84, 5.36, 0.62], "other_optical_frequencies_cm-1": [106, 194], "highest_polar_longitudinal_frequency_cm-1": 422}, "structure": {"cell": {"a": 3.994, "c": 23.087}, "sites": [["Sr", "6c", 0, 0, 0.2765], ["N", "3a", 0, 0, 0], ["I", "3b", 0, 0, 0.5]], "relaxed_in": "r²SCAN+rVV10", "starting_structure": "a measured one from the Crystallography Open Database"}, "ground_state": {"method": "r²SCAN+rVV10", "program": "dft", "energy_above_hull_meV_per_atom": 0, "magnetic_order": "none"}, "notes_on_the_results": {"notes": ["Of the 8.58 that the ions add to the mean permittivity, 5.36 comes from the vibration at 235 cm⁻¹ (kinetic energy 94% N), 1.77 from that at 70 cm⁻¹ (60% I and 38% Sr) and 0.84 from that at 112 cm⁻¹ (59% I and 40% Sr). The polar vibrations' mean frequency, weighted by what each adds and taken over inverse squares, is 127 cm⁻¹.", "The lowest optical vibration's kinetic energy is 60% I and 38% Sr, and the highest one's 95% N.", "The structure's symmetry forbids piezoelectricity."]}, "run_times": {"this_property": ["r²SCAN+rVV10 finite-difference Γ-point phonons with their ground state (4 atoms, 196 k-points): 14 s on 16 vCPUs (AMD EPYC).", "r²SCAN DFPT permittivity and Born charges with their ground state (4 atoms, 196 k-points, further k-points of its own for the field's response): 24 s on 4 vCPUs (AMD EPYC).", "Together these used 5.3 vCPU-minutes."]}}